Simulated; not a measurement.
{"material": "amorphous SiO₂/largely crystalline HfO₂ with an oxide layer of 75% Ta and 25% Lu", "family": "dipole layers between amorphous silica and largely crystalline hafnia", "design": {"dopant": "Lu", "codopant": "Ta", "share": 75}, "added_cations_1e14_per_cm2": {"Lu": 1.81, "Ta": 5.44}, "method": "Learned potentials made this structure. NEP89 quenched the two films, and PET-MAD relaxed them, and then, with every mass set to 25 u, melted the middle of the stack at 5000 K, held it at 3200 K for 4.5 ps, cooled it to 1400 K in 9 ps and then to 100 K, and relaxed it. r²SCAN at 500 eV (PAW, Γ point, dipole correction) then relaxed it for up to 12 steps, towards 0.12 eV/Å. Atoms tagged 0 stayed where the potentials put them, and those tagged 2 moved as one body. The undoped stacks' and crystalline oxides' values were calculated beforehand in the DFT code, with the same PAW files. A threshold shift is the vacuum step of a blank, which is the same stack with a layer of HfO₂, less this stack's.", "check_against_measurements": "This method missed its check: for six elements, differences between mean shifts were 0.32 V off, where 0.25 was allowed and predicting no change gives 0.44. That supports a large change's direction, and not its size. The other quantities are unchecked. No measured shift was compared for Lu.", "limits": "There is no silicon channel, gate metal or fixed charge, and the layer was put at the interface by hand. The potentials have no explicit long-range electrostatics. PET-MAD's energies favour large dipoles more than r²SCAN's do, so it probably exaggerates differences between layers. The slab's free faces can set its gap. The melt's height is fixed by an assumed volume for each oxide, which the added thickness mostly repeats.", "note": "This is one small glass. Its step scatters from glass to glass by 0.6 to 1.2 V, depending on the layer, so only the mean of many is a prediction. A state's shares are as the DFT code divides it among the atoms, and another division would give other shares.", "zero_of_the_shifts": "The blank only adds HfO₂ to HfO₂, which should shift nothing, yet its vacuum step lies 0.26 ± 0.05 V from that of the stack with no layer, for an unknown cause. So the zero of these shifts is unsure by about that much, and those from the blank were mostly more negative than the measured ones.", "threshold_shift_of_all_cells_V": {"mean": 0.035, "standard_error": 0.078, "cells": 127, "mean_from_the_stack_with_no_layer": 0.296}, "r2SCAN": {"vacuum_step_hafnia_less_silica_eV": -0.79, "slab_gap_eV": 3.437, "highest_filled_state_shares": {"Si": 0.0, "O": 0.95, "Hf": 0.05, "Lu": 0.0, "Ta": 0.0}, "lowest_empty_state_shares": {"Si": 0.01, "O": 0.38, "Hf": 0.05, "Lu": 0.01, "Ta": 0.54}, "threshold_shift_V": -0.738, "largest_force_left_eV_per_angstrom": 0.094, "dopants": {"Lu": {"effective_coordination_number": 5.28, "oxygen_bond_angstrom": 2.216, "share_of_its_oxygens_on_Si": 0.22, "share_of_its_oxygens_on_Hf": 0.44}, "Ta": {"effective_coordination_number": 4.88, "oxygen_bond_angstrom": 1.924, "share_of_its_oxygens_on_Si": 0.19, "share_of_its_oxygens_on_Hf": 0.63}}, "Si_O_Si_bridges": 44, "oxygens_on_one_Si": 8, "O_O_bonds": 0}, "structure_from_the_learned_potentials": {"cell_angstrom": [10.5, 10.5, 30.0], "elements": "Si O O O O O O O O O Si O Si O O Si Si Si O O O O Si O O O O O Si O O Si O O O Si Si O O O O O O O O Si O Si O O Si Si Si O Si Si Si Si O O Si O O Si O O O Si O O Si O O O Hf Hf Hf O O Hf Hf O O O O Hf O O O Hf O O Hf O O O Hf O O Hf Hf Hf O Hf O O O O Hf O Hf O O O Hf Hf O O O O Hf O Hf O Hf O O O O Hf O O O O O O O Hf O O O O Hf Hf O Lu O O O Ta O O O O Lu O O O O O O Ta O Ta O Ta Ta O Ta O", "tags": "10111111100010110000100100100100111111000100100010111111100011001100011121121111111122221112121212122121122122222111212221212212122211211121122211111111111111111111111111", "positions_angstrom": [[7.758, 4.158, 13.223], [1.604, 3.578, 8.813], [8.93, 1.664, 9.886], [0.068, 3.445, 10.911], [7.51, 5.6, 12.487], [8.134, 9.717, 10.057], [7.137, 0.341, 12.335], [5.165, 4.284, 10.478], [5.561, 9.578, 10.739], [5.848, 6.997, 9.176], [1.526, 3.075, 7.28], [8.261, 9.441, 5.549], [9.404, 2.379, 11.26], [1.726, 1.472, 7.215], [9.757, 6.876, 12.125], [0.425, 7.946, 11.772], [8.939, 3.014, 6.195], [4.393, 4.19, 7.222], [9.164, 0.213, 7.672], [5.529, 4.785, 6.164], [4.395, 1.445, 10.152], [5.599, 0.946, 6.378], [9.341, 0.075, 6.054], [0.012, 9.317, 12.512], [7.541, 5.536, 7.733], [2.897, 3.779, 6.617], [4.35, 1.981, 14.926], [0.413, 10.182, 5.793], [8.28, 0.438, 8.993], [1.881, 7.524, 12.326], [4.138, 5.215, 8.455], [7.196, 8.347, 6.181], [1.723, 5.397, 10.903], [7.405, 8.169, 11.996], [0.933, 0.283, 10.529], [0.662, 0.266, 12.168], [1.527, 9.5, 9.676], [5.094, 2.525, 12.333], [1.435, 9.415, 8.033], [3.192, 10.084, 6.144], [8.231, 4.339, 5.492], [10.034, 1.388, 12.377], [5.116, 2.912, 7.918], [6.744, 0.899, 8.707], [8.259, 6.619, 10.021], [7.1, 5.345, 6.174], [7.702, 2.66, 7.219], [7.386, 6.855, 8.677], [3.035, 9.51, 10.27], [7.171, 6.848, 5.494], [1.533, 3.866, 10.404], [4.86, 5.77, 9.772], [4.39, 2.876, 10.953], [8.198, 3.138, 12.042], [4.396, 10.336, 9.944], [8.198, 6.804, 11.642], [7.066, 9.592, 11.3], [1.708, 10.411, 6.776], [7.702, 8.119, 7.711], [9.097, 1.572, 5.403], [2.694, 5.795, 14.678], [3.375, 5.683, 13.197], [4.488, 10.1, 8.373], [6.295, 1.896, 7.516], [0.653, 8.22, 10.179], [1.915, 0.464, 13.186], [5.653, 8.899, 6.199], [4.717, 10.113, 6.764], [10.487, 3.394, 6.706], [2.79, 3.133, 11.118], [2.758, 6.269, 11.81], [3.991, 6.614, 10.832], [4.733, 5.929, 24.596], [1.471, 7.155, 18.586], [2.556, 8.314, 17.179], [6.171, 9.432, 23.07], [7.551, 0.694, 16.966], [4.052, 3.165, 20.291], [9.182, 4.206, 18.982], [7.918, 0.587, 20.435], [2.44, 7.783, 20.361], [3.881, 9.168, 20.979], [2.754, 9.44, 18.896], [6.461, 6.01, 20.915], [2.291, 5.931, 24.545], [0.921, 2.432, 23.064], [9.983, 9.431, 24.596], [5.057, 0.682, 22.778], [0.088, 2.618, 17.207], [10.355, 2.531, 19.284], [1.062, 5.738, 14.33], [10.306, 7.682, 22.782], [5.011, 9.435, 19.397], [5.058, 7.68, 22.783], [9.01, 9.436, 20.506], [10.307, 4.182, 22.78], [10.439, 5.868, 19.1], [2.291, 2.432, 24.538], [6.324, 6.094, 17.098], [8.837, 4.18, 24.173], [6.174, 2.431, 23.075], [7.802, 4.198, 20.481], [9.983, 5.931, 24.596], [8.008, 7.779, 20.566], [9.287, 0.47, 15.959], [5.057, 4.18, 22.782], [2.332, 0.679, 22.583], [1.17, 0.968, 18.789], [0.922, 5.932, 23.07], [2.291, 9.435, 24.543], [3.585, 4.179, 24.17], [7.542, 2.434, 24.552], [7.585, 4.177, 22.589], [6.47, 9.465, 20.957], [5.411, 6.107, 19.156], [2.542, 4.287, 20.561], [7.584, 0.686, 22.589], [8.962, 2.386, 20.761], [7.584, 7.681, 22.588], [4.732, 9.43, 24.594], [3.585, 0.679, 24.168], [6.47, 2.35, 20.765], [6.171, 5.93, 23.072], [3.694, 5.963, 20.237], [3.586, 7.68, 24.172], [7.542, 9.434, 24.543], [4.164, 0.856, 19.428], [2.335, 4.183, 22.584], [1.21, 9.35, 20.971], [8.836, 7.68, 24.172], [9.985, 2.43, 24.593], [10.306, 0.68, 22.778], [6.581, 3.539, 14.13], [9.046, 0.973, 18.518], [4.732, 2.428, 24.597], [1.302, 2.409, 20.897], [6.433, 2.406, 17.317], [2.341, 0.419, 20.368], [7.542, 5.932, 24.545], [6.501, 0.464, 18.87], [9.023, 6.013, 20.66], [2.334, 7.681, 22.588], [0.922, 9.431, 23.068], [8.837, 0.681, 24.173], [4.049, 3.185, 17.718], [2.048, 3.408, 16.949], [8.715, 7.104, 15.584], [4.648, 10.441, 13.482], [7.048, 9.208, 16.814], [9.935, 5.714, 15.236], [6.262, 4.254, 19.102], [3.191, 4.489, 15.497], [9.006, 7.258, 18.398], [0.056, 5.312, 16.872], [5.297, 3.622, 15.935], [1.154, 6.004, 20.89], [6.842, 0.993, 15.109], [4.268, 7.69, 18.384], [3.485, 9.734, 15.938], [1.343, 4.176, 18.927], [2.861, 7.055, 15.634], [5.95, 1.283, 13.524], [8.991, 4.394, 14.318], [7.594, 7.48, 17.158], [0.888, 9.36, 16.786], [5.337, 2.38, 19.052], [3.181, 0.509, 14.666], [6.622, 7.826, 19.039], [0.324, 0.651, 16.947], [1.827, 1.399, 15.877]]}, "structure_after_r2SCAN": {"cell_angstrom": [10.5, 10.5, 30.0], "elements": "Si O O O O O O O O O Si O Si O O Si Si Si O O O O Si O O O O O Si O O Si O O O Si Si O O O O O O O O Si O Si O O Si Si Si O Si Si Si Si O O Si O O Si O O O Si O O Si O O O Hf Hf Hf O O Hf Hf O O O O Hf O O O Hf O O Hf O O O Hf O O Hf Hf Hf O Hf O O O O Hf O Hf O O O Hf Hf O O O O Hf O Hf O Hf O O O O Hf O O O O O O O Hf O O O O Hf Hf O Lu O O O Ta O O O O Lu O O O O O O Ta O Ta O Ta Ta O Ta O", "tags": "10111111100010110000100100100100111111000100100010111111100011001100011121121111111122221112121212122121122122222111212221212212122211211121122211111111111111111111111111", "positions_angstrom": [[7.795, 4.112, 13.147], [1.604, 3.578, 8.813], [8.96, 1.648, 9.862], [0.062, 3.464, 10.903], [7.548, 5.579, 12.459], [8.148, 9.682, 10.01], [7.183, 0.359, 12.215], [5.159, 4.306, 10.474], [5.57, 9.547, 10.699], [5.848, 6.997, 9.176], [1.526, 3.075, 7.28], [8.261, 9.441, 5.549], [9.422, 2.366, 11.232], [1.726, 1.472, 7.215], [9.776, 6.883, 12.124], [0.442, 7.957, 11.767], [8.939, 3.014, 6.195], [4.393, 4.19, 7.222], [9.164, 0.213, 7.672], [5.529, 4.785, 6.164], [4.412, 1.448, 10.162], [5.599, 0.946, 6.378], [9.341, 0.075, 6.054], [0.032, 9.331, 12.498], [7.541, 5.536, 7.733], [2.897, 3.779, 6.617], [4.42, 1.902, 14.873], [0.413, 10.182, 5.793], [8.28, 0.438, 8.993], [1.902, 7.528, 12.306], [4.138, 5.215, 8.455], [7.196, 8.347, 6.181], [1.714, 5.42, 10.841], [7.415, 8.159, 11.979], [0.922, 0.288, 10.496], [0.692, 0.273, 12.141], [1.529, 9.501, 9.669], [5.095, 2.573, 12.326], [1.435, 9.415, 8.033], [3.192, 10.084, 6.144], [8.231, 4.339, 5.492], [10.071, 1.405, 12.363], [5.116, 2.912, 7.918], [6.744, 0.899, 8.707], [8.275, 6.617, 10.009], [7.1, 5.345, 6.174], [7.702, 2.66, 7.219], [7.386, 6.855, 8.677], [3.031, 9.524, 10.272], [7.171, 6.848, 5.494], [1.527, 3.875, 10.395], [4.857, 5.782, 9.76], [4.386, 2.894, 10.946], [8.157, 3.097, 11.941], [4.398, 10.337, 9.945], [8.221, 6.802, 11.63], [7.077, 9.568, 11.248], [1.708, 10.411, 6.776], [7.702, 8.119, 7.711], [9.097, 1.572, 5.403], [2.768, 5.715, 14.537], [3.434, 5.618, 13.056], [4.488, 10.1, 8.373], [6.295, 1.896, 7.516], [0.66, 8.218, 10.172], [1.991, 0.454, 13.089], [5.653, 8.899, 6.199], [4.717, 10.113, 6.764], [10.487, 3.394, 6.706], [2.785, 3.144, 11.103], [2.76, 6.282, 11.739], [3.964, 6.671, 10.753], [4.767, 5.718, 24.396], [1.477, 6.999, 18.37], [2.595, 8.186, 16.997], [6.205, 9.221, 22.869], [7.557, 0.5, 16.797], [4.12, 3.051, 20.118], [9.211, 4.017, 18.79], [7.934, 0.382, 20.235], [2.472, 7.581, 20.156], [3.897, 8.962, 20.797], [2.788, 9.291, 18.701], [6.483, 5.811, 20.718], [2.325, 5.72, 24.344], [0.955, 2.22, 22.864], [10.017, 9.22, 24.395], [5.091, 0.471, 22.578], [0.093, 2.43, 17.028], [10.371, 2.341, 19.098], [1.143, 5.722, 14.194], [10.34, 7.47, 22.581], [5.013, 9.254, 19.219], [5.092, 7.469, 22.582], [9.017, 9.231, 20.274], [10.341, 3.971, 22.58], [10.462, 5.687, 18.898], [2.325, 2.22, 24.337], [6.258, 5.851, 16.867], [8.871, 3.968, 23.973], [6.208, 2.22, 22.874], [7.84, 4.014, 20.283], [10.017, 5.719, 24.395], [8.009, 7.577, 20.359], [9.291, 0.242, 15.797], [5.091, 3.968, 22.581], [2.366, 0.467, 22.382], [1.12, 0.725, 18.62], [0.956, 5.721, 22.869], [2.325, 9.223, 24.342], [3.619, 3.967, 23.97], [7.576, 2.222, 24.351], [7.619, 3.965, 22.388], [6.491, 9.256, 20.752], [5.397, 5.885, 18.99], [2.555, 4.089, 20.369], [7.618, 0.475, 22.389], [8.984, 2.19, 20.572], [7.618, 7.469, 22.388], [4.766, 9.219, 24.393], [3.619, 0.468, 23.967], [6.494, 2.144, 20.564], [6.205, 5.718, 22.871], [3.704, 5.771, 20.068], [3.62, 7.468, 23.971], [7.576, 9.223, 24.342], [4.173, 0.689, 19.296], [2.369, 3.971, 22.383], [1.231, 9.138, 20.768], [8.87, 7.469, 23.972], [10.019, 2.218, 24.393], [10.34, 0.469, 22.577], [6.639, 3.522, 14.092], [9.027, 0.798, 18.332], [4.766, 2.217, 24.396], [1.345, 2.208, 20.691], [6.429, 2.219, 17.16], [2.333, 0.22, 20.181], [7.576, 5.721, 24.344], [6.497, 0.258, 18.677], [9.048, 5.824, 20.464], [2.368, 7.469, 22.387], [0.956, 9.22, 22.868], [8.871, 0.469, 23.972], [4.054, 3.079, 17.576], [2.062, 3.256, 16.759], [8.704, 6.908, 15.416], [4.716, 10.406, 13.341], [7.049, 9.007, 16.62], [10.001, 5.598, 15.059], [6.316, 4.064, 18.905], [3.22, 4.397, 15.353], [8.974, 7.019, 18.166], [0.112, 5.117, 16.676], [5.365, 3.637, 15.895], [1.176, 5.803, 20.682], [6.927, 0.909, 14.952], [4.251, 7.499, 18.248], [3.592, 9.654, 15.841], [1.355, 3.985, 18.737], [3.027, 6.978, 15.46], [5.991, 1.268, 13.422], [9.11, 4.246, 14.144], [7.538, 7.264, 16.956], [0.944, 9.198, 16.539], [5.35, 2.191, 18.885], [3.273, 0.434, 14.576], [6.614, 7.592, 18.829], [0.331, 0.475, 16.762], [1.859, 1.262, 15.737]]}, "run_times": ["melt and quench of 2 cells with the learned potential PET-MAD, 64 runs (170 atoms): 3,289 to 6,056 s each on 4 vCPUs (AMD EPYC, Intel Xeon).", "r²SCAN relaxation, 127 runs (170 atoms): 133 to 1,243 s each on 16 vCPUs (AMD EPYC, Intel Xeon).", "HSE06 single point, 4 runs (170 atoms): 658 to 1,104 s each on 16 vCPUs (AMD EPYC, Intel Xeon)."]}